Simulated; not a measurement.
{"material": "amorphous Al₅₄K₂₅Si₁₆Sr₅ oxide", "nominal_atomic_percent": {"Al": 23.43, "K": 10.85, "O": 56.62, "Si": 6.94, "Sr": 2.17}, "how_its_cells_were_made": "The learned potential PET-MAD-S 1.6 cooled 6 melts of about 99 atoms (starting temperature 3200 to 3900 K) at 70 to 86 K/ps, with its pressure corrected to DFT's, to 45% of their starting temperature, and then to 300 K in a few ps. VASP, in r²SCAN+rVV10 without spin, then relaxed each glass's atoms and volume at 0 K. Springs kept the hot anions from pairing. So fast a quench leaves more disorder than a real glass has, and the composition may really crystallise or unmix.", "cells": 6, "density": {"method": "The volume that VASP's r²SCAN+rVV10 gave after the learned potential's quench.", "known_error": "It was 4% from the measured density (root mean square) in 45 oxide glasses and dense films.", "g_per_cm3": 2.59}, "thermal_conductivity": {"method": "Calculated by the harmonic theory of Allen and Feldman, in r²SCAN+rVV10 without spin, by our plane-wave PAW DFT code. That relaxed each cell's atoms again at its volume, to 0.003 eV/Å, and found its force constants by perturbation theory, at 500 eV and Γ. They were interpolated to 4×4×4 wavevectors, with the long-ranged forces of the Born charges. A mode's diffusivity sums its couplings to the others by the heat flux, and we gave that sum's delta function a Gaussian's standard deviation of 1.3 meV, which is four spacings of the lower half of the modes. The modes have Bose–Einstein statistics, and the structure is frozen at every temperature. Anharmonicity, the long free paths of sound waves, any electrons' heat and a film's interfaces are left out.", "known_error": "It usually reads low, and it failed its check on films. For about 55 bulk oxide glasses at room temperature, it gave a median 0.8 of the measured value, and 0.65 to 1.1 for eight in ten. About a quarter of those were measured as diffusivities, which we multiplied by our own heat capacities. For 19 oxide and nitride films the median was 0.8 too, but that range was 0.5 to 1.6, and it predicted the changes between one laboratory's films no better than assuming none. In–Zn and In–Ga–Zn oxides read 0.45 to 0.75, and no oxide of Hf or Zr could be checked. Other temperatures are nearly unchecked, and the cold values can be much lower still, as Si₃N₄'s was at 100 K.", "numerical_tests": "In tests on three to fourteen oxide cells each, other k-points, a higher cutoff or HSE06 moved the value at 300 K by under 2%. Twice the atoms moved Al₂O₃'s by 2%, and SiO₂'s by −1 ± 8%. VASP's force constants, with our own sum, agreed within 3% in two cells.", "at_300_k_w_per_m_k": 0.758, "its_standard_error_over_the_cells": 0.02, "by_cell_at_300_k_w_per_m_k": {"1": 0.844, "2": 0.759, "3": 0.765, "4": 0.75, "5": 0.726, "6": 0.702}, "thermal_diffusivity_at_300_k_mm2_per_s": 0.404, "by_temperature_w_per_m_k": {"100 K": 0.396, "150 K": 0.54, "200 K": 0.638, "250 K": 0.707, "300 K": 0.758, "400 K": 0.824, "500 K": 0.862, "600 K": 0.887}}, "minimum_thermal_conductivity": {"method": "Cahill and Pohl's formula, for comparison, with the speeds of sound from Voigt's averages of VASP's r²SCAN+rVV10 elastic constants. For those a learned potential proposed how the ions follow a strain.", "known_error": "For about 75 oxides and nitrides, the value at 300 K was a median 1.0 times the measured one, and 0.7 to 1.6 for eight in ten. Such cells' Young's moduli average about a fifth under the measured ones, so the speeds are probably a tenth low.", "longitudinal_and_transverse_speeds_km_per_s": [5.34, 3.06], "at_300_k_w_per_m_k": 0.93, "at_high_temperature_w_per_m_k": 1.0}, "thermodynamics": {"method": "Our harmonic sums over the same r²SCAN+rVV10 modes of our DFT code, at constant volume.", "known_error": "They weren't checked against measurements. They leave out anharmonicity, expansion, the glass transition and the configurational entropy.", "heat_capacity_j_per_g_k": {"100 K": 0.307, "150 K": 0.445, "200 K": 0.558, "250 K": 0.65, "300 K": 0.724, "400 K": 0.829, "500 K": 0.895, "600 K": 0.938}, "vibrational_entropy_at_300_k_j_per_k_and_mole_of_atoms": 18.3, "zero_point_energy_mev_per_atom": 83.0}, "vibrations": {"method": "Our sums over the same harmonic r²SCAN+rVV10 modes and Allen–Feldman diffusivities of our DFT code, with the cells pooled. A participation ratio is 1 where all atoms share a mode's energy equally.", "known_error": "They weren't checked against measurements. In four cells of various glasses, VASP's wavenumbers agreed within about 5 cm⁻¹ (root mean square). So small a cell describes the lowest band poorly, and overstates a localised mode's participation ratio.", "columns": ["per cent of the modes", "their mean diffusivity in mm²/s", "per cent of the conductivity at 300 K", "their mean participation ratio at Γ", "per cent of the infrared intensity at Γ, by the Born charges of every cell"], "by_wavenumber_per_cm": {"0 to 100": [9.9, 0.564, 20.1, 0.17, 1.3], "100 to 200": [16.8, 0.486, 28.4, 0.33, 3.3], "200 to 300": [13.7, 0.473, 20.8, 0.47, 3.6], "300 to 400": [11.9, 0.413, 14.2, 0.44, 5.5], "400 to 500": [9.0, 0.275, 6.3, 0.4, 6.8], "500 to 600": [6.8, 0.217, 3.1, 0.29, 6.5], "600 to 700": [8.6, 0.229, 3.4, 0.3, 12.8], "700 to 800": [7.4, 0.179, 1.8, 0.23, 16.4], "800 to 900": [5.7, 0.125, 0.8, 0.11, 16.5], "900 to 1000": [5.9, 0.158, 0.8, 0.12, 16.3], "1000 to 1100": [3.9, 0.153, 0.4, 0.08, 9.9], "1100 to 1200": [0.5, 0.077, 0.0, 0.02, 1.2]}}, "dielectric_response": {"method": "Perturbation theory in r²SCAN+rVV10 by our DFT code, on a shifted 2×2×2 mesh, with the ions' part from the harmonic modes at Γ. One soft mode can dominate that part in a cell, so these are medians over every cell.", "known_error": "These weren't themselves checked against measurements. In 356 oxide cells both constants were a median 2% above those of a method in VASP, whose static constant erred by about 25% against measured oxides. That one was 1.6 to 1.8 times too high for five of nine films with much La or Zr, and only 0.4 to 0.6 of the four highest measured constants, those of Nb₂O₅, SrTa₂O₆, LaLuO₃ and a bismuth borate.", "electronic_dielectric_constant": 2.38, "static_dielectric_constant": 7.22, "mean_born_charges_e": {"Al": 2.47, "K": 1.17, "O": -1.7, "Si": 2.98, "Sr": 2.35}}, "run_times": ["r²SCAN+rVV10 relaxation, perturbation theory with a field and Allen–Feldman sums in our DFT code, 6 runs (98 to 100 atoms): 441 to 826 s each on 16 vCPUs (AMD EPYC)."]}